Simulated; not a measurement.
{"series": "Added Cl atoms in amorphous Ga–Zn oxide (Ga:Zn = 1:1)", "what_changes": "the site", "about": "These values are gathered from the members' own records, and the series may have further members that aren't given here. A pair of members is compared in the methods that have both. The methods disagree on it if two put it in opposite orders, each by more than any stated margin, and it's otherwise too close to tell if one is within that margin. Signs are counted likewise. A percentage is null where the mean size is within the margin. Agreement between methods doesn't show that they're right.", "quantities": [{"quantity": "the formation energy at charge −1, in eV", "methods_and_checks": ["Plane-wave PAW DFT in our DFT code, in periodic amorphous cells of about 72 metal atoms that a learned potential quenched and r²SCAN relaxed. r²SCAN found the structures, and the hybrids are single points there. DD-PBE0 has 1/ε∞ of exact exchange, and HISS is a double range-separated hybrid. Each site is an O that was chosen at random, apart from its cell's others. \"HSE06, relaxed\" is no single point, but has each structure converged again in HSE06. At each charge DFT relaxed starting structures about the site. Where a first round of those gave a form of the wanted sort, with an even number of electrons, a learned potential proposed more. The lowest form of that sort was taken, which needn't be the lowest in the cell. Where hops were searched, it then settled, step by step, into any lower minimum that it reaches with its charge kept, either over less than 0.2 eV or, if that minimum is no hop away, by a way no higher than its lowest hop. The film wasn't annealed about it. Only the ion Cl⁻ was searched, between the film's atoms or in the place of an O that it pushes out. The first starts lay within about 3.5 Å of the chosen O, and were followed wherever they relaxed to. A formation energy has the Fermi level at the same method's conduction edge, counts Cl from ½Cl₂ at rest, and has Kumagai and Oba's correction for a charge's images. A site that has no such form, as one that traps nothing, has no value. At 30 sites of ten such defects in three compositions, r²SCAN's search was repeated with up to twice the starts and other random shakes. Of their 55 forms, 51 kept their energy within 0.05 eV. The other four differed by 0.3 to 0.5 eV (20 to 35% of r²SCAN's mean gap), two each way, so a search can miss a lower form. In cells four times as large, relaxed again in r²SCAN at the lower cutoff and with no new search, 55 formation energies moved by 0.13 eV, and 39 levels by 0.12 (root mean squares; both about 9% of that gap). Those of charged added O, of two holes and of two trapped electrons moved by up to 0.5. At the same structures, 16 r²SCAN levels differed in VASP by 0.04 eV, and 47 formation energies by 0.08 (root mean squares; 3 and 6% of that gap). No energy or level of this defect in an amorphous film was compared with a measurement, so those and their trends with composition are unchecked. In crystals, the enthalpies of making ZnCl₂, GaCl₃ and InCl₃ from their metals' oxides and Cl₂, with O₂ given off, were compared with measured ones, at 298 K and with r²SCAN's harmonic modes. HSE06's were 0.06 eV off for each Cl (a root mean square; 25% of these small enthalpies), within our bar of 0.2 eV, r²SCAN's 28%, DD-PBE0's 24% and HISS's 9%. HSE06's changes between metals were off by 12% of the measured changes, within our bar of 50%. None has dispersion, which would lower these open crystals, so errors may cancel there. HSE06's gap of amorphous InGaZnO₄ is 21% under measured ones, and DD-PBE0's and HISS's are 8 to 9% over."], "members": [{"member": "cell 1, site 138", "note": "Its own metals are Zn4.", "r²SCAN": -1.11, "HSE06": -0.99, "DD-PBE0": -1.53, "HISS": -1.33, "HSE06, relaxed": -1.01}, {"member": "cell 2, site 115", "note": "Its own metals are Zn3.", "r²SCAN": -2.12, "HSE06": -2.12, "DD-PBE0": -2.79, "HISS": -2.82, "HSE06, relaxed": -2.14}, {"member": "cell 3, site 78", "note": "Its own metals are Zn2.", "r²SCAN": -1.96, "HSE06": -1.9, "DD-PBE0": -2.52, "HISS": -2.47, "HSE06, relaxed": -1.93}, {"member": "cell 4, site 72", "note": "Its own metals are Zn2.", "r²SCAN": -1.75, "HSE06": -1.71, "DD-PBE0": -2.37, "HISS": -2.4, "HSE06, relaxed": -1.71}, {"member": "cell 5, site 101", "note": "Its own metals are Zn2. A form of it settled lower while its hops were searched.", "r²SCAN": -1.19, "HSE06": -1.13, "DD-PBE0": -1.74, "HISS": -1.71, "HSE06, relaxed": -1.15}, {"member": "cell 6, site 89", "note": "Its own metals are GaZn2.", "r²SCAN": -0.92, "HSE06": -0.82, "DD-PBE0": -1.43, "HISS": -1.35, "HSE06, relaxed": -0.84}, {"member": "cell 7, site 116", "note": "Its own metals are GaZn.", "r²SCAN": -1.42, "HSE06": -1.34, "DD-PBE0": -1.94, "HISS": -1.87, "HSE06, relaxed": -1.36}, {"member": "cell 8, site 152", "note": "Its own metals are Zn3.", "r²SCAN": -0.87, "HSE06": -0.77, "DD-PBE0": -1.35, "HISS": -1.19, "HSE06, relaxed": -0.78}], "agreement": {"margin": 0.05, "all methods": {"on_each_member's_sign": {"agree": 8, "disagree": 0}, "on_each_pair's_order": {"agree": 26, "disagree": 0, "too_close_to_tell": 2}}, "HSE06 against r²SCAN": {"on_each_member's_sign": {"agree": 8, "disagree": 0}, "on_each_pair's_order": {"agree": 27, "disagree": 0, "too_close_to_tell": 1}, "mean_difference": 0.07, "mean_absolute_difference_as_percent_of_the_mean_size": 4.9, "mean_absolute_difference_in_changes_between_members_as_percent_of_their_mean_size": 8.0}, "DD-PBE0 against r²SCAN": {"on_each_member's_sign": {"agree": 8, "disagree": 0}, "on_each_pair's_order": {"agree": 27, "disagree": 0, "too_close_to_tell": 1}, "mean_difference": -0.541, "mean_absolute_difference_as_percent_of_the_mean_size": 38.2, "mean_absolute_difference_in_changes_between_members_as_percent_of_their_mean_size": 16.3}, "HISS against r²SCAN": {"on_each_member's_sign": {"agree": 8, "disagree": 0}, "on_each_pair's_order": {"agree": 26, "disagree": 0, "too_close_to_tell": 2}, "mean_difference": -0.475, "mean_absolute_difference_as_percent_of_the_mean_size": 33.5, "mean_absolute_difference_in_changes_between_members_as_percent_of_their_mean_size": 33.2}, "HSE06, relaxed against r²SCAN": {"on_each_member's_sign": {"agree": 8, "disagree": 0}, "on_each_pair's_order": {"agree": 27, "disagree": 0, "too_close_to_tell": 1}, "mean_difference": 0.0525, "mean_absolute_difference_as_percent_of_the_mean_size": 4.1, "mean_absolute_difference_in_changes_between_members_as_percent_of_their_mean_size": 8.0}}}, {"quantity": "the barrier of the lowest hop found at charge −1 (Cl moves to another place), in eV", "methods_and_checks": ["Plane-wave PAW DFT in our DFT code, in periodic amorphous cells of about 72 metal atoms that a learned potential quenched and r²SCAN relaxed. r²SCAN found the structures, and the hybrids are single points there. DD-PBE0 has 1/ε∞ of exact exchange, and HISS is a double range-separated hybrid. Each site is an O that was chosen at random, apart from its cell's others. \"HSE06, relaxed\" is no single point, but has each structure converged again in HSE06. At each charge DFT relaxed starting structures about the site. Where a first round of those gave a form of the wanted sort, with an even number of electrons, a learned potential proposed more. The lowest form of that sort was taken, which needn't be the lowest in the cell. Where hops were searched, it then settled, step by step, into any lower minimum that it reaches with its charge kept, either over less than 0.2 eV or, if that minimum is no hop away, by a way no higher than its lowest hop. The film wasn't annealed about it. Only the ion Cl⁻ was searched, between the film's atoms or in the place of an O that it pushes out. The first starts lay within about 3.5 Å of the chosen O, and were followed wherever they relaxed to. A hop moves the defect by over 1.5 Å, or changes which anions are bonded to each other. It keeps its charge all the way, and in r²SCAN has a barrier back of at least 0.15 eV. Ways on which the charge leaves for a band weren't aimed at, and don't count. A move of under 2.5 Å counts only if the ion both loses a metal and gains one. Changing places with an O was hardly searched. A hop may only cross the void that it's in, and leaving that can take several times as much, so the lowest doesn't show how mobile it is. A hop's barrier is r²SCAN's highest saddle over the start, with no zero-point energy or correction for images. Where it has several, those within 0.1 eV of that one were tested too, and some lower ones, as where its prefactor is large. Its rate adds the waiting time over any of them that lengthens the wait by a quarter or more in some method. An untested one may still be the slowest. A rate is along that one way, and counts no time in any minimum but the start. A hop's end may fall further. A single hop may be undone, so these aren't the activation energies of diffusion. A hop is a site's lowest of its sort in r²SCAN, even where the defect would sooner ionise. A site has no value where none of that sort was converged, and may have none where its search suggests a lower one, so those that have one needn't be typical. Nor has it one in a method in which the hop is shallow, with a filled level at its start or a counted saddle over the conduction edge or within 0.3 eV of it. Of a site's hops that end with the same sort of bonds among anions, only the lowest counts, and none does where a lower way was left unjoined. At 14 sites of seven such defects in two compositions, r²SCAN's search was repeated with about twice the starts and paths. Two, of F and Cl in an O's place, found lower starts and hadn't ended. Of the others' 14 lowest barriers, eight stayed within 0.05 eV, and six fell, by 3 to 23%, so a lower hop is often missed. Converged again in cells four times as large, in r²SCAN at the lower cutoff, 13 barriers moved by 0.06 eV (root mean square; 4% of their mean), and one of them by about 20%. Another, which moves 26 atoms, didn't converge there. At the same structures, 94 r²SCAN barriers, none of them O₂'s, differed in VASP by 0.05 eV (root mean square; 4% of their mean), and the oxide ion's by 9%. Against the RPA at the same structures, 131 barriers of F, Cl, N₂ and the oxide ion differed by 8% in r²SCAN, 4% in HSE06, 5% in DD-PBE0 and 14% in HISS (root mean squares, over their mean of 1.3 eV). These defects' prefactors weren't tested, and nor was the harmonic approximation. We know of no measured barrier or rate that is surely this defect's, so these values are unchecked."], "members": [{"member": "cell 1, site 138", "note": "Its own metals are Zn4.", "r²SCAN": 1.23, "HSE06": 1.21, "DD-PBE0": 1.16, "HISS": 1.02, "HSE06, relaxed": 1.21}, {"member": "cell 2, site 115", "note": "Its own metals are Zn3.", "r²SCAN": 2.79, "HSE06": 2.86, "DD-PBE0": 2.9, "HISS": 2.99, "HSE06, relaxed": 2.86}, {"member": "cell 3, site 78", "note": "Its own metals are Zn2.", "r²SCAN": 1.11, "HSE06": 1.13, "DD-PBE0": 1.13, "HISS": 1.22, "HSE06, relaxed": 1.13}, {"member": "cell 4, site 72", "note": "Its own metals are Zn2.", "r²SCAN": 1.59, "HSE06": 1.65, "DD-PBE0": 1.62, "HISS": 1.59, "HSE06, relaxed": 1.65}, {"member": "cell 5, site 101", "note": "Its own metals are Zn2.", "r²SCAN": 0.85, "HSE06": 0.83, "DD-PBE0": 0.82, "HISS": 0.83, "HSE06, relaxed": 0.84}, {"member": "cell 6, site 89", "note": "Its own metals are GaZn2.", "r²SCAN": 0.92, "HSE06": 0.98, "DD-PBE0": 0.99, "HISS": 1.04, "HSE06, relaxed": 0.97}, {"member": "cell 7, site 116", "note": "Its own metals are GaZn.", "r²SCAN": 1.14, "HSE06": 1.19, "DD-PBE0": 1.2, "HISS": 1.27, "HSE06, relaxed": 1.19}, {"member": "cell 8, site 152", "note": "Its own metals are Zn3.", "r²SCAN": 0.8, "HSE06": 0.85, "DD-PBE0": 0.89, "HISS": 1.01, "HSE06, relaxed": 0.85}], "agreement": {"margin": 0.05, "all methods": {"on_each_member's_sign": {"agree": 8, "disagree": 0}, "on_each_pair's_order": {"agree": 21, "disagree": 2, "too_close_to_tell": 5}}, "HSE06 against r²SCAN": {"on_each_member's_sign": {"agree": 8, "disagree": 0}, "on_each_pair's_order": {"agree": 25, "disagree": 0, "too_close_to_tell": 3}, "mean_difference": 0.0337, "mean_absolute_difference_as_percent_of_the_mean_size": 3.4, "mean_absolute_difference_in_changes_between_members_as_percent_of_their_mean_size": 6.2}, "DD-PBE0 against r²SCAN": {"on_each_member's_sign": {"agree": 8, "disagree": 0}, "on_each_pair's_order": {"agree": 24, "disagree": 0, "too_close_to_tell": 4}, "mean_difference": 0.035, "mean_absolute_difference_as_percent_of_the_mean_size": 4.6, "mean_absolute_difference_in_changes_between_members_as_percent_of_their_mean_size": 11.0}, "HISS against r²SCAN": {"on_each_member's_sign": {"agree": 8, "disagree": 0}, "on_each_pair's_order": {"agree": 21, "disagree": 2, "too_close_to_tell": 5}, "mean_difference": 0.0675, "mean_absolute_difference_as_percent_of_the_mean_size": 9.6, "mean_absolute_difference_in_changes_between_members_as_percent_of_their_mean_size": 23.9}, "HSE06, relaxed against r²SCAN": {"on_each_member's_sign": {"agree": 8, "disagree": 0}, "on_each_pair's_order": {"agree": 25, "disagree": 0, "too_close_to_tell": 3}, "mean_difference": 0.0337, "mean_absolute_difference_as_percent_of_the_mean_size": 3.2, "mean_absolute_difference_in_changes_between_members_as_percent_of_their_mean_size": 5.8}}}]}